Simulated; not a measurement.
{"formula": "TaNiIr2", "space_group": "P4/mmm", "property": "plasma frequency and Fermi velocity", "method": {"name": "r²SCAN", "program": "The DFT code and BoltzTraP2 26.3.1", "known_error": "In our tests on 28 metals, its plasma frequencies missed the measured ones by 13% in the median and were mostly too high, most of all in the magnets Fe and FeSn, at 1.7 and 2.6 times the measured."}, "notes": ["BoltzTraP2 interpolated the bands from 322 irreducible k-points. The sums over the Fermi surface are at 300 K, without spin–orbit coupling. The plasma frequency is Drude's, unscreened. All electrons are taken to have one mean free path λ, which isn't calculated. Correlations that make electrons heavier are left out.", "These are the figures of the magnetic order that is given, and can change much with that order.", "The remaining notes are on the crystal's structure and ground state.", "r²SCAN can give a metal moments that are too large, or that the real one lacks, and can choose the wrong order."], "values": {"plasma_frequency_eV": 4.12, "rms_fermi_velocity_1e5_m_per_s": 5.23, "resistivity_times_mean_free_path_1e-16_ohm_m2": 16.4, "lowest_plasma_frequency_eV": 3.51, "highest_plasma_frequency_eV": 4.39, "resistivity_times_mean_free_path_along_best_axis_1e-16_ohm_m2": 14.4, "resistivity_times_mean_free_path_along_worst_axis_1e-16_ohm_m2": 23.1, "spin_polarisation_of_current_percent": -34}, "structure": {"cell": {"a": 3.893, "c": 3.709}, "sites": [["Ta", "1a", 0, 0, 0], ["Ni", "1c", 0.5, 0.5, 0], ["Ir", "2e", 0, 0.5, 0.5]], "relaxed_in": "r²SCAN", "starting_structure": "a calculated one from the Alexandria database"}, "ground_state": {"method": "r²SCAN", "program": "dft", "energy_above_hull_meV_per_atom": 38, "magnetic_order": "ferromagnetic"}, "notes_on_the_results": {"notes": ["The plasma frequency is 4.39 eV in the ab plane and 3.51 along c, with a root mean square of 4.12.", "The resistivity times λ is 14.4 × 10⁻¹⁶ Ω m² in the ab plane and 23.1 along c, with a harmonic mean of 16.4.", "The mean plasma frequency is 2.36 eV for the majority spin and 3.37 eV for the minority spin, which add in squares. In these sums the two spins have 0.11 and 0.22 states per eV and atom, with root-mean-square velocities of 5.17 and 5.26 × 10⁵ m/s. With one relaxation time, the current's spin polarisation is 34%, in favour of the minority spin."]}, "run_times": {"this_property": ["r²SCAN single point with band energies, 3 runs (4 atoms, 3,718 k-points, spin-polarised): from 10 s (bands at 322 k-points) to 15 s (bands at 320 k-points) on 16 vCPUs (AMD EPYC), summing to 36 s.", "BoltzTraP2, band interpolation and Boltzmann transport, 2 runs (4 atoms, 13 bands): 22 s (135 irreducible k-points) and 23 s (322 irreducible k-points) on 4 vCPUs (AMD EPYC).", "Together these used 13 vCPU-minutes."]}}